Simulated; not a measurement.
{"formula": "Sr2PtCuN", "space_group": "P4/mmm", "property": "plasma frequency and Fermi velocity", "method": {"name": "r²SCAN", "program": "The DFT code and BoltzTraP2 26.3.1", "known_error": "In our tests on 28 metals, its plasma frequencies missed the measured ones by 13% in the median and were mostly too high, most of all in the magnets Fe and FeSn, at 1.7 and 2.6 times the measured."}, "notes": ["BoltzTraP2 interpolated the bands from 1254 irreducible k-points. The sums over the Fermi surface are at 300 K, without spin–orbit coupling. The plasma frequency is Drude's, unscreened. All electrons are taken to have one mean free path λ, which isn't calculated. Correlations that make electrons heavier are left out."], "caution": "Some of these results are doubtful; see the notes after them.", "structure": {"cell": {"a": 5.271, "c": 3.685}, "sites": [["Sr", "2e", 0, 0.5, 0.5], ["Pt", "1a", 0, 0, 0], ["Cu", "1c", 0.5, 0.5, 0], ["N", "1d", 0.5, 0.5, 0.5]], "relaxed_in": "r²SCAN", "starting_structure": "a calculated one from the Alexandria database"}, "values": {"plasma_frequency_eV": 1.47, "rms_fermi_velocity_1e5_m_per_s": 2.79, "resistivity_times_mean_free_path_1e-16_ohm_m2": 67.7, "lowest_plasma_frequency_eV": 1.19, "highest_plasma_frequency_eV": 1.92, "resistivity_times_mean_free_path_along_best_axis_1e-16_ohm_m2": 40.6, "resistivity_times_mean_free_path_along_worst_axis_1e-16_ohm_m2": 102}, "ground_state": {"method": "r²SCAN", "program": "dft", "energy_above_hull_meV_per_atom": 84, "magnetic_order": "none"}, "notes_on_the_results": {"notes": ["The plasma frequency is 1.19 eV in the ab plane and 1.92 along c, with a root mean square of 1.47. On their own k-mesh, these sums have 0.22 states per eV and atom at the Fermi level.", "The resistivity times λ is 102 × 10⁻¹⁶ Ω m² in the ab plane and 40.6 along c, with a harmonic mean of 67.7.", "In this method it has few carriers, whose number rests on a slight overlap of the bands, so these figures are only rough."]}, "run_times": {"this_property": ["r²SCAN single point with band energies, 5 runs (5 atoms, 432 k-points): from 14 s (bands at 320 k-points) to 25 s (bands at 195 k-points) on 4 vCPUs (Intel Xeon), summing to 86 s.", "r²SCAN single point with band energies, 2 runs (5 atoms, 432 k-points): 8 s (bands at 476 k-points) and 14 s (bands at 1,254 k-points) on 16 vCPUs (Intel Xeon).", "BoltzTraP2, band interpolation and Boltzmann transport, 4 runs (5 atoms): from 5 s (5 bands, 80 irreducible k-points) to 15 s (6 bands, 1,254 irreducible k-points) on 4 vCPUs (AMD EPYC), summing to 33 s.", "Together these used 14 vCPU-minutes."]}}